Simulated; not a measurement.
{"material": "amorphous As₃₀Te₂₆S₂₄Se₂₀", "nominal_atomic_percent": {"As": 30.0, "S": 24.0, "Se": 20.0, "Te": 26.0}, "how_its_cells_were_made": "A learned potential (a NEP) cooled 6 melts of about 100 atoms (starting temperature 1200 K) at 0.7 K/ps, under 0.3 GPa, and another, PET-MAD, annealed them. VASP, in r²SCAN+rVV10 without spin, then relaxed each glass's atoms and volume at 0 K. The melts were cooled under a load, which was chosen to bring six trial glasses near their measured densities. So fast a quench leaves more disorder than a real glass has, and the composition may really crystallise or unmix.", "cell": "Number 1 of 6. One cell's values scatter about the glass's.", "atoms_in_the_cell": {"As": 30, "S": 24, "Se": 20, "Te": 26}, "structure": {"method": "A learned potential's quench, last relaxed in r²SCAN+rVV10 by our DFT code.", "cubic_cell_side_angstrom": 14.409, "positions_angstrom": {"As": [[4.75, 9.94, 6.49], [14.09, 6.16, 9.46], [5.7, 2.23, 12.68], [8.55, 8.96, 2.47], [9.14, 8.69, 8.06], [3.74, 4.79, 7.32], [7.22, 7.97, 13.46], [0.13, 1.6, 8.47], [10.88, 6.7, 3.13], [0.7, 0.04, 0.11], [13.43, 1.18, 5.42], [12.19, 7.46, 6.27], [5.53, 13.56, 11.63], [0.01, 12.06, 11.25], [0.09, 10.82, 5.24], [9.71, 12.31, 3.32], [8.14, 4.67, 13.49], [3.24, 2.09, 9.7], [3.93, 8.97, 12.86], [2.16, 0.42, 12.54], [6.45, 3.57, 9.44], [10.32, 4.62, 10.68], [14.18, 6.34, 1.66], [0.49, 9.66, 8.4], [3.67, 13.12, 5.38], [3.77, 7.85, 9.34], [7.27, 10.46, 10.56], [6.5, 11.49, 4.31], [4.44, 6.16, 0.13], [0.07, 7.88, 12.58]], "S": [[6.47, 6.87, 0.91], [5.08, 12.18, 6.97], [13.61, 11.31, 9.28], [10.29, 6.61, 5.33], [4.65, 6.89, 12.31], [6.64, 3.25, 0.08], [12.8, 5.53, 3.3], [9.36, 5.02, 2.71], [5.09, 1.99, 8.45], [11.51, 2.55, 5.07], [11.58, 13.05, 4.34], [13.23, 7.89, 10.7], [7.88, 0.34, 9.15], [6.72, 9.5, 5.4], [0.32, 2.7, 6.41], [5.29, 4.02, 11.36], [5.39, 11.68, 10.4], [8.54, 5.73, 9.88], [5.52, 9.01, 8.45], [2.3, 4.04, 8.96], [0.6, 12.23, 0.23], [1.61, 11.0, 6.9], [5.91, 9.86, 13.52], [5.61, 5.45, 8.49]], "Se": [[13.08, 14.37, 7.49], [8.46, 10.97, 8.45], [3.01, 8.08, 0.55], [12.11, 5.77, 8.02], [1.36, 9.29, 3.88], [2.19, 0.32, 8.41], [2.24, 9.65, 10.02], [4.14, 11.43, 3.72], [9.27, 2.99, 12.17], [9.2, 8.8, 0.14], [2.73, 7.03, 7.31], [0.72, 12.88, 4.12], [11.31, 9.44, 7.3], [13.47, 14.23, 10.84], [13.8, 4.37, 11.06], [5.0, 0.23, 4.02], [7.09, 10.8, 2.07], [10.59, 10.1, 3.16], [10.25, 12.79, 0.98], [9.94, 4.3, 0.7]], "Te": [[7.97, 2.67, 5.87], [6.18, 5.78, 5.02], [3.39, 2.28, 13.93], [13.3, 12.61, 2.35], [5.31, 2.82, 4.68], [13.95, 8.91, 2.05], [13.11, 2.96, 1.14], [1.9, 6.03, 4.3], [10.84, 10.86, 10.81], [1.36, 5.58, 12.13], [3.5, 12.66, 13.11], [11.08, 1.46, 3.02], [8.78, 0.41, 0.38], [10.98, 2.71, 8.89], [9.57, 7.97, 10.6], [8.22, 1.57, 3.13], [12.97, 0.95, 13.28], [10.18, 0.35, 10.02], [12.62, 11.05, 12.95], [8.69, 12.04, 12.13], [4.39, 6.96, 3.38], [6.16, 13.59, 14.29], [0.62, 2.1, 2.91], [12.5, 6.95, 14.08], [2.75, 3.88, 2.75], [8.05, 0.06, 6.79]]}}, "density": {"method": "The volume that VASP's r²SCAN+rVV10 gave after the learned potential's quench.", "known_error": "It was about 4% under the measured density in 32 chalcogenide glasses and films.", "g_per_cm3": 4.39}, "thermal_conductivity": {"method": "Calculated by the harmonic theory of Allen and Feldman, in r²SCAN+rVV10 without spin, by our plane-wave PAW DFT code. That relaxed the cell's atoms again at its volume, to 0.003 eV/Å, and found its force constants by perturbation theory, at 300 eV and Γ. They were interpolated to 4×4×4 wavevectors, with the long-ranged forces of the Born charges. A mode's diffusivity sums its couplings to the others by the heat flux, and we gave that sum's delta function a Gaussian's standard deviation of 0.39 meV, which is four spacings of the lower half of the modes. The modes have Bose–Einstein statistics, and the structure is frozen at every temperature. Anharmonicity, the long free paths of sound waves, any electrons' heat and a film's interfaces are left out.", "known_error": "It usually reads low, and it failed its check on changes. For about 35 chalcogenide glasses and films at room temperature, it gave a median of about 0.75 of the measured value, and 0.6 to 1.15 for eight in ten. Most bulk selenides read about 0.7, as did Ge₂Sb₂Te₅, the best-measured film, while one laboratory's films and two Te-rich glasses mostly read high. It followed the changes among bulk Ge–Ga–Se glasses, but among like tellurides it did worse than assuming none. Other temperatures are unchecked, and many such glasses soften or crystallise below 600 K.", "cautions": ["Some of these results are doubtful; see the notes after them."], "at_300_k_w_per_m_k": 0.149, "along_x_y_and_z_at_300_k_w_per_m_k": [0.153, 0.139, 0.154], "by_temperature_w_per_m_k": {"100 K": 0.137, "150 K": 0.144, "200 K": 0.146, "250 K": 0.148, "300 K": 0.149, "400 K": 0.149, "500 K": 0.15, "600 K": 0.15}, "notes_on_the_results": {"cautions": ["In this cell, some interpolated modes away from Γ are imaginary, and are left out."]}}, "dielectric_response": {"method": "Perturbation theory in r²SCAN+rVV10 by our DFT code, on one shifted k-point, with the ions' part from the harmonic modes at Γ. One soft mode can dominate that part in a cell.", "known_error": "These weren't checked against measurements, and defect levels in a quenched cell's gap can inflate them. In 99 chalcogenide cells the electronic constant was a median 6% above that of a method in VASP, and the static one 9%. In this cell, the program warned that the k-points may be too few for this response.", "electronic_dielectric_constant": 11.9, "static_dielectric_constant": 30.4, "mean_born_charges_e": {"As": 1.93, "S": -1.65, "Se": -1.26, "Te": 0.27}}, "run_times": ["r²SCAN+rVV10 relaxation, perturbation theory with a field and Allen–Feldman sums in our DFT code (100 atoms): 1,095 s on 16 vCPUs (AMD EPYC)."]}